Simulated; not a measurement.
{"material": "amorphous SiO₂/largely crystalline HfO₂ with an oxide layer of 50% Bi and 50% Rb", "family": "dipole layers between amorphous silica and largely crystalline hafnia", "design": {"dopant": "Rb", "codopant": "Bi", "share": 50}, "added_cations_1e14_per_cm2": {"Bi": 3.63, "Rb": 3.63}, "method": "Learned potentials made this structure. NEP89 quenched the two films, and PET-MAD relaxed them, and then, with every mass set to 25 u, melted the middle of the stack at 5000 K, held it at 3200 K for 4.5 ps, cooled it to 1400 K in 9 ps and then to 100 K, and relaxed it. r²SCAN at 500 eV (PAW, Γ point, dipole correction) then relaxed it for up to 12 steps, towards 0.12 eV/Å. Atoms tagged 0 stayed where the potentials put them, and those tagged 2 moved as one body. The undoped stacks' and crystalline oxides' values were calculated beforehand in the DFT code, with the same PAW files. A threshold shift is the vacuum step of a blank, which is the same stack with a layer of HfO₂, less this stack's.", "check_against_measurements": "This method missed its check: for six elements, differences between mean shifts were 0.32 V off, where 0.25 was allowed and predicting no change gives 0.44. That supports a large change's direction, and not its size. The other quantities are unchecked. No measured shift was compared for Bi. No measured shift was compared for Rb.", "limits": "There is no silicon channel, gate metal or fixed charge, and the layer was put at the interface by hand. The potentials have no explicit long-range electrostatics. PET-MAD's energies favour large dipoles more than r²SCAN's do, so it probably exaggerates differences between layers. The slab's free faces can set its gap. The melt's height is fixed by an assumed volume for each oxide, which the added thickness mostly repeats.", "note": "This is one small glass. Its step scatters from glass to glass by 0.6 to 1.2 V, depending on the layer, so only the mean of many is a prediction. A state's shares are as the DFT code divides it among the atoms, and another division would give other shares.", "zero_of_the_shifts": "The blank only adds HfO₂ to HfO₂, which should shift nothing, yet its vacuum step lies 0.26 ± 0.05 V from that of the stack with no layer, for an unknown cause. So the zero of these shifts is unsure by about that much, and those from the blank were mostly more negative than the measured ones.", "threshold_shift_of_all_cells_V": {"mean": -1.422, "standard_error": 0.084, "cells": 125, "mean_from_the_stack_with_no_layer": -1.171}, "r2SCAN": {"vacuum_step_hafnia_less_silica_eV": 0.036, "slab_gap_eV": 3.719, "highest_filled_state_shares": {"O": 0.84, "Si": 0.0, "Hf": 0.04, "Rb": 0.01, "Bi": 0.11}, "lowest_empty_state_shares": {"O": 0.42, "Si": 0.02, "Hf": 0.06, "Rb": 0.07, "Bi": 0.43}, "threshold_shift_V": -1.898, "largest_force_left_eV_per_angstrom": 0.099, "dopants": {"Bi": {"effective_coordination_number": 3.45, "oxygen_bond_angstrom": 2.149, "share_of_its_oxygens_on_Si": 0.0, "share_of_its_oxygens_on_Hf": 0.83}, "Rb": {"effective_coordination_number": 5.97, "oxygen_bond_angstrom": 2.942, "share_of_its_oxygens_on_Si": 0.48, "share_of_its_oxygens_on_Hf": 0.43}}, "Si_O_Si_bridges": 47, "oxygens_on_one_Si": 2, "O_O_bonds": 0}, "structure_from_the_learned_potentials": {"cell_angstrom": [10.5, 10.5, 29.0], "elements": "O O O O Si O Si O O O O O Si O O Si Si Si O Si Si O O O Si O Si O O Si O O O Si O O O O O Si Si O O Si O O O O O Si Si O O O O O O Si Si O Si O O O Si Si O O Si O O Si O Hf Hf O O O O O O O O O O O O Hf O O Hf Hf O O O Hf Hf O O Hf O Hf Hf O Hf Hf Hf Hf O O Hf O Hf O O O O O O O O O O Hf O O O O Hf Hf Hf Hf O O O O Hf O Hf O O Hf O O Rb O Rb O Bi O O Bi O Bi Rb O Bi Rb O O", "tags": "0100111100100001010001101111000100100000111011001000101111110001101011012121122222111221122212221112111211211122221211112111212221121222222121111111111111111111", "positions_angstrom": [[7.958, 3.794, 7.372], [6.067, 8.505, 9.802], [5.118, 6.359, 5.072], [9.864, 5.05, 5.821], [2.872, 9.774, 9.224], [0.768, 2.836, 9.516], [3.367, 4.608, 10.728], [6.301, 10.112, 11.841], [9.252, 0.925, 7.523], [0.346, 1.408, 5.39], [4.921, 4.285, 11.29], [6.62, 9.999, 7.386], [1.799, 3.466, 8.334], [5.679, 4.941, 7.161], [5.818, 0.955, 5.213], [0.232, 7.78, 11.796], [1.825, 1.175, 6.068], [5.967, 8.556, 11.43], [1.164, 7.209, 6.279], [4.845, 2.131, 5.764], [5.746, 4.946, 5.528], [6.549, 3.636, 9.425], [6.71, 2.287, 11.636], [1.703, 10.051, 6.073], [0.895, 1.333, 10.143], [4.553, 7.998, 12.088], [8.086, 6.4, 11.507], [7.518, 4.862, 11.652], [5.318, 7.782, 7.402], [0.31, 5.913, 6.853], [3.46, 8.271, 5.727], [2.388, 4.27, 11.887], [8.858, 8.914, 8.552], [5.643, 9.071, 8.335], [2.816, 8.93, 10.574], [2.117, 8.838, 8.152], [7.311, 4.863, 5.063], [4.976, 3.59, 5.012], [1.847, 2.175, 7.356], [2.095, 8.552, 6.554], [9.42, 7.505, 9.117], [10.417, 9.228, 12.429], [7.716, 0.559, 9.778], [9.296, 1.217, 5.894], [9.563, 6.658, 12.251], [3.11, 3.919, 9.215], [4.357, 10.012, 8.653], [9.771, 6.56, 7.878], [8.294, 6.675, 9.932], [6.4, 3.652, 7.845], [5.002, 7.804, 5.802], [8.697, 2.614, 5.318], [0.143, 7.762, 10.17], [8.28, 0.032, 5.344], [10.287, 0.249, 9.691], [8.675, 0.713, 12.271], [3.41, 6.262, 10.447], [8.954, 0.028, 8.83], [7.356, 0.794, 11.357], [1.767, 7.364, 12.272], [6.719, 10.214, 5.749], [3.318, 1.574, 5.49], [5.481, 2.404, 7.274], [0.713, 1.268, 11.761], [10.218, 0.353, 12.746], [8.514, 4.124, 5.876], [2.301, 0.722, 9.614], [6.064, 8.851, 5.124], [6.415, 3.784, 11.008], [7.07, 7.535, 12.061], [1.253, 4.799, 7.585], [3.134, 7.565, 11.336], [6.299, 2.425, 22.165], [9.255, 7.83, 18.768], [7.764, 2.422, 23.557], [0.218, 7.641, 20.256], [0.65, 2.884, 18.165], [1.046, 5.925, 22.168], [1.046, 9.429, 22.164], [1.048, 2.428, 22.174], [9.022, 9.438, 21.967], [3.81, 7.679, 23.924], [0.643, 0.723, 20.329], [6.36, 7.908, 17.417], [5.745, 5.593, 18.277], [6.616, 4.17, 23.987], [3.773, 9.439, 21.968], [1.552, 2.537, 19.988], [10.482, 0.735, 14.245], [3.808, 4.177, 23.934], [5.186, 7.673, 22.458], [7.768, 5.922, 23.556], [0.16, 4.17, 20.326], [1.371, 7.678, 23.976], [9.024, 2.426, 21.975], [5.18, 0.675, 22.457], [9.409, 4.09, 18.709], [4.901, 9.582, 18.634], [6.06, 0.676, 20.405], [10.43, 0.678, 22.459], [7.932, 4.12, 20.186], [6.488, 9.27, 19.868], [1.438, 9.529, 19.459], [6.621, 7.673, 23.983], [4.383, 7.446, 18.21], [4.293, 0.866, 17.889], [7.768, 9.426, 23.553], [4.128, 4.012, 18.665], [8.207, 9.69, 18.837], [5.661, 2.527, 18.275], [2.518, 5.925, 23.553], [6.295, 9.424, 22.168], [2.517, 2.426, 23.562], [9.056, 4.177, 23.931], [3.536, 3.047, 16.883], [1.364, 0.675, 23.986], [0.355, 5.87, 18.217], [4.253, 0.335, 15.965], [5.349, 7.508, 20.248], [8.408, 2.225, 18.622], [9.055, 0.674, 23.932], [8.988, 4.587, 16.636], [6.801, 0.372, 16.667], [6.853, 5.884, 20.072], [6.613, 0.675, 23.982], [2.43, 0.076, 18.135], [3.806, 0.678, 23.93], [1.368, 4.179, 23.988], [10.433, 7.678, 22.455], [6.771, 2.503, 19.913], [1.713, 6.086, 19.712], [10.432, 4.174, 22.462], [8.356, 5.916, 18.697], [9.023, 5.928, 21.971], [9.06, 7.679, 23.924], [3.776, 5.923, 21.971], [2.517, 9.43, 23.552], [3.773, 2.43, 21.976], [5.18, 4.171, 22.462], [2.641, 4.33, 20.085], [6.297, 5.921, 22.171], [7.259, 6.139, 16.795], [7.794, 7.712, 20.245], [5.431, 4.132, 20.36], [6.219, 2.762, 15.129], [1.221, 4.257, 15.425], [3.758, 5.55, 14.383], [8.895, 7.433, 16.701], [8.754, 0.525, 17.318], [3.938, 7.976, 16.36], [0.163, 9.124, 18.05], [1.627, 2.433, 16.263], [6.422, 5.56, 15.236], [0.044, 5.932, 16.092], [1.654, 9.396, 15.527], [3.155, 5.784, 18.164], [5.63, 9.219, 15.699], [0.019, 3.799, 12.784], [2.686, 7.884, 19.437], [3.357, 2.119, 19.295]]}, "structure_after_r2SCAN": {"cell_angstrom": [10.5, 10.5, 29.0], "elements": "O O O O Si O Si O O O O O Si O O Si Si Si O Si Si O O O Si O Si O O Si O O O Si O O O O O Si Si O O Si O O O O O Si Si O O O O O O Si Si O Si O O O Si Si O O Si O O Si O Hf Hf O O O O O O O O O O O O Hf O O Hf Hf O O O Hf Hf O O Hf O Hf Hf O Hf Hf Hf Hf O O Hf O Hf O O O O O O O O O O Hf O O O O Hf Hf Hf Hf O O O O Hf O Hf O O Hf O O Rb O Rb O Bi O O Bi O Bi Rb O Bi Rb O O", "tags": "0100111100100001010001101111000100100000111011001000101111110001101011012121122222111221122212221112111211211122221211112111212221121222222121111111111111111111", "positions_angstrom": [[7.958, 3.794, 7.372], [6.083, 8.502, 9.787], [5.118, 6.359, 5.072], [9.864, 5.05, 5.821], [2.88, 9.759, 9.233], [0.783, 2.813, 9.521], [3.36, 4.573, 10.68], [6.328, 10.103, 11.817], [9.252, 0.925, 7.523], [0.346, 1.408, 5.39], [4.888, 4.209, 11.274], [6.62, 9.999, 7.386], [1.799, 3.466, 8.334], [5.679, 4.941, 7.161], [5.818, 0.955, 5.213], [0.242, 7.704, 11.763], [1.825, 1.175, 6.068], [5.986, 8.549, 11.414], [1.164, 7.209, 6.279], [4.845, 2.131, 5.764], [5.746, 4.946, 5.528], [6.531, 3.611, 9.417], [6.75, 2.267, 11.614], [1.703, 10.051, 6.073], [0.928, 1.308, 10.153], [4.569, 7.993, 12.046], [8.078, 6.374, 11.495], [7.499, 4.849, 11.586], [5.318, 7.782, 7.402], [0.31, 5.913, 6.853], [3.46, 8.271, 5.727], [2.303, 4.215, 11.755], [8.858, 8.914, 8.552], [5.643, 9.071, 8.335], [2.807, 8.894, 10.565], [2.117, 8.838, 8.152], [7.311, 4.863, 5.063], [4.976, 3.59, 5.012], [1.847, 2.175, 7.356], [2.095, 8.552, 6.554], [9.408, 7.497, 9.116], [10.412, 9.153, 12.372], [7.754, 0.556, 9.773], [9.296, 1.217, 5.894], [9.571, 6.594, 12.208], [3.141, 3.908, 9.153], [4.357, 10.012, 8.653], [9.771, 6.56, 7.878], [8.277, 6.675, 9.918], [6.4, 3.652, 7.845], [5.002, 7.804, 5.802], [8.697, 2.614, 5.318], [0.157, 7.714, 10.138], [8.28, 0.032, 5.344], [10.335, 0.227, 9.659], [8.716, 0.686, 12.254], [3.45, 6.231, 10.427], [8.981, 0.022, 8.831], [7.389, 0.777, 11.351], [1.778, 7.302, 12.236], [6.719, 10.214, 5.749], [3.318, 1.574, 5.49], [5.481, 2.404, 7.274], [0.751, 1.185, 11.767], [10.239, 0.26, 12.731], [8.514, 4.124, 5.876], [2.339, 0.716, 9.626], [6.064, 8.851, 5.124], [6.401, 3.756, 11.003], [7.093, 7.539, 12.04], [1.253, 4.799, 7.585], [3.151, 7.527, 11.32], [6.496, 1.94, 21.572], [9.461, 7.355, 18.192], [7.961, 1.938, 22.964], [0.424, 7.173, 19.7], [0.836, 2.415, 17.549], [1.243, 5.441, 21.575], [1.243, 8.945, 21.572], [1.246, 1.944, 21.582], [9.219, 8.954, 21.374], [4.007, 7.194, 23.331], [0.831, 0.253, 19.743], [6.615, 7.437, 16.841], [5.964, 5.111, 17.655], [6.813, 3.686, 23.394], [3.97, 8.955, 21.375], [1.711, 2.083, 19.398], [10.522, 0.559, 14.246], [4.005, 3.692, 23.341], [5.383, 7.189, 21.865], [7.966, 5.438, 22.963], [0.34, 3.675, 19.733], [1.568, 7.193, 23.384], [9.221, 1.942, 21.382], [5.377, 0.191, 21.864], [9.602, 3.618, 18.104], [5.2, 9.042, 18.104], [6.22, 0.204, 19.792], [10.627, 0.194, 21.866], [8.146, 3.642, 19.592], [6.773, 8.782, 19.347], [1.624, 8.992, 19.007], [6.818, 7.189, 23.39], [4.612, 6.977, 17.664], [4.506, 0.293, 17.502], [7.966, 8.942, 22.961], [4.326, 3.571, 18.068], [8.43, 9.22, 18.255], [5.844, 2.004, 17.697], [2.715, 5.441, 22.961], [6.493, 8.94, 21.575], [2.714, 1.942, 22.969], [9.253, 3.693, 23.338], [3.784, 2.918, 16.207], [1.561, 0.191, 23.393], [0.574, 5.426, 17.678], [4.65, -0.083, 15.577], [5.602, 7.02, 19.676], [8.593, 1.78, 17.982], [9.252, 0.19, 23.339], [9.212, 4.186, 16.028], [7.426, -0.226, 15.767], [7.071, 5.393, 19.486], [6.81, 0.191, 23.39], [2.696, -0.53, 17.696], [4.003, 0.194, 23.337], [1.565, 3.695, 23.396], [10.63, 7.194, 21.862], [6.988, 2.024, 19.312], [1.945, 5.618, 19.186], [10.629, 3.69, 21.87], [8.568, 5.448, 18.112], [9.22, 5.444, 21.378], [9.257, 7.195, 23.331], [3.973, 5.439, 21.378], [2.714, 8.946, 22.959], [3.97, 1.946, 21.383], [5.378, 3.687, 21.869], [2.833, 3.846, 19.518], [6.494, 5.437, 21.579], [7.501, 5.67, 16.187], [8.042, 7.21, 19.691], [5.651, 3.65, 19.762], [6.429, 2.261, 14.859], [1.352, 3.812, 14.833], [3.942, 5.093, 14.181], [9.128, 6.986, 16.118], [9.198, 0.035, 16.741], [4.167, 7.519, 15.841], [0.415, 8.615, 17.512], [1.931, 2.068, 15.687], [6.703, 5.192, 14.575], [0.304, 5.546, 15.581], [2.008, 8.99, 15.117], [3.354, 5.353, 17.642], [5.971, 8.751, 15.178], [-0.174, 3.72, 12.482], [2.928, 7.404, 18.957], [3.474, 1.704, 18.592]]}, "run_times": ["melt and quench of 2 cells with the learned potential PET-MAD, 64 runs (160 atoms): 1,852 to 6,949 s each on 4 vCPUs (AMD EPYC, Intel Xeon).", "r²SCAN relaxation, 125 runs (160 atoms): 99 to 931 s each on 16 vCPUs (AMD EPYC, Intel Xeon).", "HSE06 single point, 3 runs (160 atoms): 389 to 431 s each on 16 vCPUs (AMD EPYC)."]}